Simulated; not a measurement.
{"formula": "NdEr3S6", "space_group": "P2_1/m", "property": "point defect", "of": {"defect": "interstitial S"}, "method": {"name": "HSE06 supercell at one k-point, with the atoms held where r²SCAN left them after a search in PBEsol, and corrected for its size", "program": "VASP 6.6.1, with our DFT code for the band gap and the permittivities, and pydefect 0.10.1 for the correction"}, "notes": ["Charges from 0 to −2 were calculated, in a supercell of 60 atoms whose images lie 11.0 Å apart. There, at one mean-value k-point, away from Γ, VASP relaxed nine defect structures with PBEsol, and then, with r²SCAN, the best at each charge that the defect held. A relaxation stops, often at its first step in the second functional, once it is predicted to gain under 4 meV more in the first or 8 meV in the second, and that gain is counted. One that runs out of steps may have up to 50 meV left. The size correction (after Kumagai and Oba) uses a static permittivity of 14.3 to 16.9 by axis.", "Only its likeliest places were calculated, so a lower one may have been missed. Only the nearest neighbours are listed, so longer bonds may be left out.", "The remaining notes are on the crystal's structure and ground state.", "Nd and Er are calculated as trivalent, with their 4f electrons held in the core, so those moments and levels are left out. Their PAW files are pslibrary's, regenerated with an added f projector that was set by agreement with VASP.", "The gap in r²SCAN is typically 20 to 30% too narrow, by our tests."], "structure": {"cell": {"a": 10.992, "b": 3.952, "c": 11.262, "beta": 108.85}, "sites": [["Nd", "2e", 0.0492, 0.25, 0.1952], ["Er", "2e", 0.1614, 0.25, 0.5868], ["Er", "2e", 0.4412, 0.25, 0.3328], ["Er", "2e", 0.6801, 0.25, 0.0019], ["S", "2e", 0.1186, 0.25, 0.9635], ["S", "2e", 0.3944, 0.25, 0.5584], ["S", "2e", 0.4777, 0.25, 0.1117], ["S", "2e", 0.7343, 0.25, 0.7719], ["S", "2e", 0.8027, 0.25, 0.2513], ["S", "2e", 0.9182, 0.25, 0.5932]], "relaxed_in": "r²SCAN", "starting_structure": "a calculated one from the Materials Project"}, "values": {"host_band_gap_eV": 1.8, "stable_charges": [0], "further_charges_may_be_stable": true, "transition_levels": []}, "ground_state": {"method": "r²SCAN", "program": "our DFT code", "energy_above_hull_meV_per_atom": 0, "magnetic_order_without_4f_moments": "none"}, "notes_on_the_results": {"notes": ["VASP then ran HSE06 on one of the defect's structures and on the perfect cell, with the atoms held. Those are the states that were stable in r²SCAN or might become so, and the hybrid hasn't tested any other charge. The valence-band top is the perfect cell's highest level, moved by r²SCAN's step from its k-point to the true top, and the gap of 1.8 eV is HSE06's by our DFT code. The 4f electrons of Nd and Er are held in the core, so any band edge, level or trapping that they would bring is left out.", "The defect is neutral at every Fermi level, with no level found in the gap. No positive state was found to be stable in the gap. No negative state was found to be stable in the gap.", "Counting from the valence-band top, the study from r²SCAN's energies, in the same gap, has no level in the gap.", "At a charge of 0, it has 1 S at 2.10 Å, and one S atom has moved 1.0 Å away from it.", "No run was made at a positive charge, since the search stops where PBEsol shows no level of the defect's own for more holes, so such a state isn't ruled out."], "on_the_method": {"known_error": "This sort of defect wasn't checked systematically, but donors' levels deeper than 0.1 eV were 0.3 eV from measured ones on average, and anion vacancies' 0.5 eV."}}, "run_times": {"this_property": ["Our DFT code, r²SCAN single point (20 atoms, 24 k-points): 19 s on 4 vCPUs (Intel Xeon).", "Our DFT code, HSE06 single point (20 atoms, 48 k-points): 1.9 min on 32 vCPUs (AMD EPYC).", "Our DFT code, r²SCAN single point with band energies (20 atoms, 48 k-points, bands at 4 k-points): 24 s on 4 vCPUs (Intel Xeon).", "Our DFT code, r²SCAN DFPT Γ-point phonons, permittivity and Born charges with their ground state (20 atoms, 48 k-points, 336-point k-mesh for the field's response in a reduced basis): 34 min on 16 vCPUs (Intel Xeon).", "pydefect, finite-size charge corrections, 6 runs: 1 to 3 s each on 4 vCPUs (AMD EPYC), summing to 14 s.", "Its runs, timed or not, include those on the perfect crystal, and the semilocal search for the defect's structures."]}}